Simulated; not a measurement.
{"formula": "Sc2O2BrCl", "space_group": "Pmm2", "property": "spin–orbit splittings at the band edges", "method": {"name": "r²SCAN with spin–orbit coupling", "program": "dft", "known_error": "In our tests on 11 semiconductors with no atom heavier than tellurium, r²SCAN's split-off energies were typically 5% under the measured ones (in Carrier and Wei, arXiv:cond-mat/0403409), while its gaps are usually too narrow, and its spin splittings have had only one test against measurement (Sakano et al., arXiv:1205.3005)."}, "notes": ["The bands, and so the gap, were made self-consistent with spin–orbit coupling, with no atom moved.", "Coordinates of k are in the reciprocal axes of the conventional cell.", "The remaining notes are on the crystal's structure and ground state.", "The gap in r²SCAN+rVV10 is typically 20 to 30% too narrow, by our tests."], "values": {"r²SCAN_gap_without_the_coupling_eV": 3.8, "r²SCAN_gap_with_the_coupling_eV": 3.79, "valence_top_at": "zone-boundary point k = (0.5, 0, 0.5)", "conduction_bottom_at": "Γ", "valence_spin_splitting_meV": 0, "valence_spin_splitting_coefficient_α_eV_Å": "under 0.05", "conduction_spin_splitting_meV": 0, "conduction_spin_splitting_coefficient_α_eV_Å": "under 0.05"}, "structure": {"cell": {"a": 3.504, "b": 3.938, "c": 8.383}, "sites": [["Sc", "1a", 0, 0, 0], ["Sc", "1d", 0.5, 0.5, 0.2224], ["O", "1b", 0, 0.5, 0.0763], ["O", "1c", 0.5, 0, 0.1464], ["Br", "1b", 0, 0.5, 0.4583], ["Cl", "1c", 0.5, 0, 0.7849]], "relaxed_in": "r²SCAN+rVV10", "starting_structure": "a calculated one from the Open Quantum Materials Database"}, "ground_state": {"method": "r²SCAN+rVV10", "program": "dft", "energy_above_hull_meV_per_atom": 11, "magnetic_order": "none"}, "notes_on_the_results": {"notes": ["Without the coupling, neither edge is a threefold level that lies clear of the other bands, so no split-off energy is given.", "Spins at the valence edge: the band's two branches lie within 1 meV of each other. Near the zone-boundary point k = (0.5, 0, 0.5) they have no splitting that is linear in k, or one with a coefficient under 0.05 eV Å. The fit gives about 0.019, which is too small to be resolved here.", "Spins at the conduction edge: the band's two branches lie within 1 meV of each other. Near Γ they have no splitting that is linear in k, or one with a coefficient under 0.05 eV Å."]}, "run_times": {"this_property": ["r²SCAN single point, 2 runs (6 atoms): 6 s (336 k-points) and 8 s (80 k-points) on 4 vCPUs.", "r²SCAN single point with band energies, 3 runs (6 atoms, 80 k-points): from 4 s (bands at 10 k-points) to 7 s (bands at 121 k-points) on 4 vCPUs (AMD EPYC), summing to 16 s.", "r²SCAN+SOC single point with band energies (6 atoms, 80 k-points, with a search for the band edges over many further k-points): 8 s on 16 vCPUs (AMD EPYC).", "Together these used 4.1 vCPU-minutes."]}}